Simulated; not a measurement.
{"material": "amorphous Sb₂₅Te₃₈Se₃₇", "nominal_atomic_percent": {"Sb": 25.0, "Se": 37.0, "Te": 38.0}, "how_its_cells_were_made": "A learned potential (a NEP) cooled 6 melts of about 100 atoms (starting temperature 1200 K) at 0.7 K/ps, under 0.3 GPa, and another, PET-MAD, annealed them. VASP, in r²SCAN+rVV10 without spin, then relaxed each glass's atoms and volume at 0 K. The melts were cooled under a load, which was chosen to bring six trial glasses near their measured densities. So fast a quench leaves more disorder than a real glass has, and the composition may really crystallise or unmix.", "cell": "Number 3 of 6. One cell's values scatter about the glass's.", "atoms_in_the_cell": {"Sb": 24, "Se": 36, "Te": 37}, "structure": {"method": "A learned potential's quench, last relaxed in r²SCAN+rVV10 by our DFT code.", "cubic_cell_side_angstrom": 14.711, "positions_angstrom": {"Sb": [[5.25, 6.76, 11.4], [9.84, 1.92, 3.34], [8.12, 7.4, 6.52], [13.27, 7.92, 8.09], [0.08, 10.78, 2.03], [10.73, 12.04, 10.49], [3.42, 0.25, 10.96], [2.58, 6.65, 8.63], [5.02, 8.81, 6.59], [6.47, 13.6, 12.63], [10.66, 10.48, 1.51], [11.61, 5.37, 1.77], [2.84, 2.68, 8.11], [9.02, 5.52, 9.68], [14.09, 6.66, 12.95], [1.25, 8.9, 5.43], [3.36, 11.76, 14.06], [12.09, 9.42, 4.93], [10.85, 3.97, 6.53], [4.27, 10.23, 2.88], [13.72, 10.47, 12.29], [7.02, 10.27, 11.08], [3.25, 7.58, 14.59], [7.89, 9.94, 3.97]], "Se": [[8.63, 8.83, 1.65], [12.54, 11.41, 8.69], [0.82, 9.14, 8.12], [1.54, 8.74, 2.54], [12.43, 14.21, 5.71], [4.8, 2.15, 12.24], [3.12, 8.18, 12.1], [1.35, 5.16, 12.13], [3.35, 10.65, 5.79], [10.51, 6.53, 7.06], [4.7, 11.72, 11.64], [6.04, 11.66, 7.91], [5.0, 0.55, 8.67], [1.36, 1.55, 10.0], [4.02, 4.53, 9.46], [7.41, 0.68, 3.49], [4.99, 9.5, 0.35], [10.09, 11.66, 3.73], [6.42, 11.82, 3.16], [7.65, 4.48, 11.7], [8.73, 9.69, 7.59], [14.44, 8.33, 10.98], [13.55, 7.25, 5.47], [12.44, 8.76, 2.43], [5.15, 13.51, 0.16], [3.45, 6.75, 6.13], [4.88, 5.5, 13.85], [0.55, 9.69, 14.19], [7.07, 8.18, 12.56], [8.78, 3.98, 4.68], [8.25, 11.68, 12.9], [4.23, 8.67, 9.19], [6.87, 5.97, 8.25], [10.46, 3.75, 14.68], [5.57, 8.15, 3.69], [9.53, 3.17, 8.72]], "Te": [[13.56, 5.1, 8.75], [6.38, 0.92, 5.82], [12.03, 12.9, 14.37], [2.25, 12.79, 2.24], [11.0, 9.32, 12.96], [2.87, 2.13, 0.03], [13.75, 1.64, 6.67], [12.02, 5.2, 11.68], [0.71, 4.32, 6.81], [0.43, 0.22, 1.62], [5.31, 4.52, 2.83], [1.28, 12.11, 10.63], [1.72, 4.27, 1.39], [6.92, 5.89, 0.79], [9.85, 0.97, 12.02], [5.25, 1.98, 1.67], [13.95, 3.35, 0.55], [2.32, 1.9, 4.16], [6.88, 2.28, 10.62], [12.61, 13.91, 2.24], [14.14, 13.38, 8.97], [1.36, 0.22, 6.1], [9.83, 9.35, 10.02], [9.15, 6.23, 3.14], [8.71, 0.24, 14.42], [1.24, 13.74, 12.92], [7.95, 12.98, 6.7], [12.57, 0.23, 12.62], [4.49, 3.16, 5.43], [3.95, 13.1, 7.57], [10.2, 0.69, 5.92], [0.16, 2.92, 12.57], [10.38, 6.6, 13.44], [12.59, 3.64, 3.73], [8.94, 13.86, 9.23], [7.97, 3.02, 0.41], [14.29, 11.25, 5.06]]}}, "density": {"method": "The volume that VASP's r²SCAN+rVV10 gave after the learned potential's quench.", "known_error": "It was about 4% under the measured density in 32 chalcogenide glasses and films.", "g_per_cm3": 5.47}, "thermal_conductivity": {"method": "Calculated by the harmonic theory of Allen and Feldman, in r²SCAN+rVV10 without spin, by our plane-wave PAW DFT code. That relaxed the cell's atoms again at its volume, to 0.003 eV/Å, and found its force constants by perturbation theory, at 300 eV and Γ. They were interpolated to 4×4×4 wavevectors, with the long-ranged forces of the Born charges. A mode's diffusivity sums its couplings to the others by the heat flux, and we gave that sum's delta function a Gaussian's standard deviation of 0.31 meV, which is four spacings of the lower half of the modes. The modes have Bose–Einstein statistics, and the structure is frozen at every temperature. Anharmonicity, the long free paths of sound waves, any electrons' heat and a film's interfaces are left out.", "known_error": "It usually reads low, and it failed its check on changes. For about 35 chalcogenide glasses and films at room temperature, it gave a median of about 0.75 of the measured value, and 0.6 to 1.15 for eight in ten. Most bulk selenides read about 0.7, as did Ge₂Sb₂Te₅, the best-measured film, while one laboratory's films and two Te-rich glasses mostly read high. It followed the changes among bulk Ge–Ga–Se glasses, but among like tellurides it did worse than assuming none. Other temperatures are unchecked, and many such glasses soften or crystallise below 600 K.", "at_300_k_w_per_m_k": 0.163, "along_x_y_and_z_at_300_k_w_per_m_k": [0.177, 0.144, 0.167], "by_temperature_w_per_m_k": {"100 K": 0.15, "150 K": 0.157, "200 K": 0.16, "250 K": 0.162, "300 K": 0.163, "400 K": 0.164, "500 K": 0.164, "600 K": 0.164}}, "dielectric_response": {"method": "Perturbation theory in r²SCAN+rVV10 by our DFT code, on one shifted k-point, with the ions' part from the harmonic modes at Γ. One soft mode can dominate that part in a cell.", "known_error": "These weren't checked against measurements, and defect levels in a quenched cell's gap can inflate them. In 99 chalcogenide cells the electronic constant was a median 6% above that of a method in VASP, and the static one 9%. In this cell, the program warned that the k-points may be too few for this response.", "electronic_dielectric_constant": 15.0, "static_dielectric_constant": 38.7, "mean_born_charges_e": {"Sb": 3.62, "Se": -2.35, "Te": -0.06}}, "run_times": ["r²SCAN+rVV10 relaxation, perturbation theory with a field and Allen–Feldman sums in our DFT code (97 atoms): 1,318 s on 16 vCPUs (AMD EPYC)."]}